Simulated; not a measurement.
{"material": "amorphous SiO₂/largely crystalline HfO₂ with an oxide layer of 50% In and 50% Zr", "family": "dipole layers between amorphous silica and largely crystalline hafnia", "design": {"dopant": "Zr", "codopant": "In", "share": 50}, "added_cations_1e14_per_cm2": {"In": 3.63, "Zr": 3.63}, "method": "Learned potentials made this structure. NEP89 quenched the two films, and PET-MAD relaxed them, and then, with every mass set to 25 u, melted the middle of the stack at 5000 K, held it at 3200 K for 4.5 ps, cooled it to 1400 K in 9 ps and then to 100 K, and relaxed it. r²SCAN at 500 eV (PAW, Γ point, dipole correction) then relaxed it for up to 12 steps, towards 0.12 eV/Å. Atoms tagged 0 stayed where the potentials put them, and those tagged 2 moved as one body. The undoped stacks' and crystalline oxides' values were calculated beforehand in the DFT code, with the same PAW files. A threshold shift is the vacuum step of a blank, which is the same stack with a layer of HfO₂, less this stack's.", "check_against_measurements": "This method missed its check: for six elements, differences between mean shifts were 0.32 V off, where 0.25 was allowed and predicting no change gives 0.44. That supports a large change's direction, and not its size. The other quantities are unchecked. No measured shift was compared for In. No measured shift was compared for Zr.", "limits": "There is no silicon channel, gate metal or fixed charge, and the layer was put at the interface by hand. The potentials have no explicit long-range electrostatics. PET-MAD's energies favour large dipoles more than r²SCAN's do, so it probably exaggerates differences between layers. The slab's free faces can set its gap. The melt's height is fixed by an assumed volume for each oxide, which the added thickness mostly repeats.", "note": "This is one small glass. Its step scatters from glass to glass by 0.6 to 1.2 V, depending on the layer, so only the mean of many is a prediction. A state's shares are as the DFT code divides it among the atoms, and another division would give other shares.", "zero_of_the_shifts": "The blank only adds HfO₂ to HfO₂, which should shift nothing, yet its vacuum step lies 0.26 ± 0.05 V from that of the stack with no layer, for an unknown cause. So the zero of these shifts is unsure by about that much, and those from the blank were mostly more negative than the measured ones. This layer's mean shift is negative from the blank and positive from the stack with no layer, so the calculation doesn't show which way it moves a threshold.", "threshold_shift_of_all_cells_V": {"mean": -0.121, "standard_error": 0.066, "cells": 128, "mean_from_the_stack_with_no_layer": 0.144}, "r2SCAN": {"vacuum_step_hafnia_less_silica_eV": -0.4, "slab_gap_eV": 2.917, "highest_filled_state_shares": {"O": 0.95, "Si": 0.0, "Hf": 0.05, "Zr": 0.0, "In": 0.0}, "lowest_empty_state_shares": {"O": 0.49, "Si": 0.04, "Hf": 0.04, "Zr": 0.1, "In": 0.34}, "threshold_shift_V": -1.295, "largest_force_left_eV_per_angstrom": 0.094, "dopants": {"In": {"effective_coordination_number": 4.95, "oxygen_bond_angstrom": 2.115, "share_of_its_oxygens_on_Si": 0.21, "share_of_its_oxygens_on_Hf": 0.89}, "Zr": {"effective_coordination_number": 4.82, "oxygen_bond_angstrom": 2.066, "share_of_its_oxygens_on_Si": 0.4, "share_of_its_oxygens_on_Hf": 0.75}}, "Si_O_Si_bridges": 38, "oxygens_on_one_Si": 20, "O_O_bonds": 0}, "structure_from_the_learned_potentials": {"cell_angstrom": [10.5, 10.5, 29.0], "elements": "O O O O O Si Si O O O O O O O Si O O Si O O O Si Si Si Si O O Si O O O Si O Si O O O O O O O Si O O O Si O Si O O Si Si O O Si O Si O O Si Si O O O Si O Si O O Si O Si O O O O Hf Hf O Hf Hf O O O O O O O O Hf O O Hf Hf O Hf O Hf Hf O O O Hf O Hf Hf O Hf O Hf O O O O Hf O Hf Hf O Hf O Hf O Hf O O O O O O O O O O O O O O O Hf Hf Hf O O O O Zr O O O Zr Zr In O In O O O O Zr O O In O O In", "tags": "0001000011000001111000010111010011111001001001101011111011010011100111102112122122111112222121222111112112221121221212221112111222121122212121121111111111111111111111", "positions_angstrom": [[8.595, 2.858, 5.19], [7.49, 2.323, 7.501], [4.572, 2.184, 7.785], [4.218, 7.498, 9.624], [8.938, 7.068, 8.442], [7.246, 3.088, 6.092], [4.482, 1.883, 6.196], [7.182, 4.684, 6.374], [10.027, 4.259, 11.676], [3.145, 1.817, 9.967], [0.291, 10.341, 7.855], [3.583, 8.041, 5.739], [9.866, 8.601, 6.149], [5.073, 6.066, 6.303], [10.054, 2.414, 5.793], [0.752, 2.682, 10.014], [1.833, 10.021, 15.827], [4.185, 2.87, 9.286], [0.501, 0.871, 14.047], [5.875, 2.416, 5.512], [7.478, 7.368, 6.34], [3.532, 6.531, 6.343], [8.811, 2.454, 8.423], [2.85, 8.426, 9.289], [6.568, 6.095, 6.877], [9.002, 3.8, 9.338], [1.16, 0.449, 11.254], [0.992, 6.168, 15.687], [2.935, 6.519, 7.863], [3.596, 4.464, 9.484], [10.207, 0.818, 5.455], [3.209, 9.513, 6.326], [4.87, 7.639, 17.007], [0.004, 9.592, 18.662], [1.286, 7.752, 9.264], [2.128, 2.692, 12.283], [8.971, 1.135, 9.358], [2.65, 5.409, 5.529], [6.499, 6.269, 8.498], [5.465, 2.955, 10.309], [4.184, 0.282, 5.951], [2.167, 3.931, 6.07], [0.924, 5.262, 9.621], [8.343, 9.506, 7.968], [10.048, 2.59, 7.403], [10.135, 7.57, 9.645], [1.163, 5.125, 14.403], [9.527, 10.202, 8.865], [6.679, 8.633, 9.916], [0.786, 3.398, 5.367], [1.982, 0.473, 14.538], [1.883, 9.658, 11.949], [9.78, 9.132, 10.035], [7.206, 4.013, 11.957], [8.679, 4.005, 12.639], [2.064, 4.099, 7.704], [1.825, 1.886, 10.914], [2.864, 9.182, 10.737], [1.741, 9.798, 5.731], [10.413, 4.034, 10.112], [8.673, 8.107, 7.173], [3.147, 9.31, 7.929], [8.997, 5.318, 13.531], [5.599, 2.02, 12.871], [5.875, 7.257, 9.673], [3.262, 2.797, 5.665], [2.335, 5.307, 8.775], [6.076, 6.595, 11.164], [4.577, 4.349, 12.509], [5.73, 3.306, 11.896], [9.07, 8.992, 18.332], [0.245, 10.005, 6.265], [3.954, 2.759, 23.743], [5.637, 2.336, 15.98], [4.441, 9.76, 15.497], [1.513, 2.758, 23.803], [3.277, 2.826, 16.972], [2.662, 4.507, 23.378], [9.162, 8.007, 21.789], [9.021, 0.787, 14.021], [0.074, 6.257, 22.279], [9.203, 9.762, 23.739], [5.36, 6.47, 20.036], [3.483, 8.772, 18.845], [3.079, 1.671, 14.916], [5.426, 9.824, 20.222], [2.71, 10.226, 13.238], [9.202, 2.762, 23.742], [6.761, 2.76, 23.796], [2.661, 1.007, 23.377], [6.442, 1.01, 21.978], [6.71, 5.328, 15.692], [7.908, 4.509, 23.37], [0.986, 4.899, 18.876], [1.513, 9.756, 23.802], [0.076, 2.759, 22.273], [9.165, 1.016, 21.785], [2.724, 4.102, 13.484], [10.021, 2.248, 17.359], [5.674, 2.925, 20.151], [0.507, 9.413, 20.203], [0.486, 5.552, 17.077], [2.661, 8.006, 23.379], [7.461, 8.036, 16.033], [1.91, 7.85, 19.922], [5.324, 6.26, 22.269], [6.438, 4.51, 21.979], [7.909, 8.008, 23.371], [8.776, 2.605, 13.398], [5.886, 8.548, 14.762], [3.914, 1.01, 21.791], [4.769, 4.327, 17.562], [6.762, 6.26, 23.794], [3.955, 9.762, 23.748], [5.37, 8.217, 18.975], [3.913, 8.013, 21.792], [5.652, 1.019, 19.146], [7.911, 1.01, 23.368], [1.19, 1.008, 21.987], [0.077, 9.757, 22.272], [0.396, 6.366, 20.146], [8.243, 6.476, 15.057], [7.349, 4.806, 18.661], [5.324, 2.759, 22.27], [3.505, 4.192, 15.312], [2.551, 3.617, 18.826], [9.148, 0.847, 16.07], [1.188, 4.51, 21.992], [1.515, 6.257, 23.81], [3.957, 6.26, 23.746], [0.12, 0.647, 18.336], [6.762, 9.76, 23.797], [1.185, 8.561, 18.038], [4.094, 1.364, 18.065], [9.159, 4.515, 21.786], [3.911, 4.513, 21.789], [9.203, 6.259, 23.75], [10.305, 7.069, 14.952], [1.19, 8.004, 21.99], [2.964, 8.744, 16.799], [5.323, 9.76, 22.273], [7.871, 3.579, 19.928], [7.457, 2.08, 18.54], [6.44, 8.01, 21.98], [1.008, 8.393, 12.491], [2.387, 6.986, 15.942], [0.396, 6.523, 12.767], [2.661, 6.162, 19.125], [9.82, 6.814, 11.039], [6.242, 9.915, 17.973], [5.199, 1.052, 14.592], [6.906, 3.688, 16.932], [4.253, 4.697, 19.581], [7.484, 7.48, 13.56], [4.566, 5.821, 16.031], [1.27, 2.782, 16.755], [8.547, 10.032, 12.561], [4.704, 6.964, 14.233], [9.895, 3.468, 19.211], [7.282, 8.689, 11.884], [6.974, 10.496, 14.848], [2.366, 5.868, 12.346], [7.958, 9.896, 16.899], [5.666, 9.207, 12.836], [8.752, 3.555, 16.414], [4.392, 6.498, 12.256]]}, "structure_after_r2SCAN": {"cell_angstrom": [10.5, 10.5, 29.0], "elements": "O O O O O Si Si O O O O O O O Si O O Si O O O Si Si Si Si O O Si O O O Si O Si O O O O O O O Si O O O Si O Si O O Si Si O O Si O Si O O Si Si O O O Si O Si O O Si O Si O O O O Hf Hf O Hf Hf O O O O O O O O Hf O O Hf Hf O Hf O Hf Hf O O O Hf O Hf Hf O Hf O Hf O O O O Hf O Hf Hf O Hf O Hf O Hf O O O O O O O O O O O O O O O Hf Hf Hf O O O O Zr O O O Zr Zr In O In O O O O Zr O O In O O In", "tags": "0001000011000001111000010111010011111001001001101011111011010011100111102112122122111112222121222111112112221121221212221112111222121122212121121111111111111111111111", "positions_angstrom": [[8.595, 2.858, 5.19], [7.49, 2.323, 7.501], [4.572, 2.184, 7.785], [4.236, 7.476, 9.597], [8.938, 7.068, 8.442], [7.246, 3.088, 6.092], [4.482, 1.883, 6.196], [7.182, 4.684, 6.374], [10.057, 4.265, 11.611], [3.169, 1.823, 9.92], [0.291, 10.341, 7.855], [3.583, 8.041, 5.739], [9.866, 8.601, 6.149], [5.073, 6.066, 6.303], [10.054, 2.414, 5.793], [0.751, 2.69, 9.908], [1.918, 10.236, 15.68], [4.196, 2.89, 9.258], [0.542, 0.996, 13.866], [5.875, 2.416, 5.512], [7.478, 7.368, 6.34], [3.532, 6.531, 6.343], [8.811, 2.454, 8.423], [2.866, 8.401, 9.266], [6.568, 6.095, 6.877], [8.992, 3.818, 9.304], [1.165, 0.434, 11.098], [1.091, 6.264, 15.544], [2.935, 6.519, 7.863], [3.588, 4.474, 9.482], [10.207, 0.818, 5.455], [3.209, 9.513, 6.326], [5.007, 7.806, 16.722], [0.172, 9.826, 18.43], [1.294, 7.757, 9.244], [2.088, 2.705, 12.165], [8.968, 1.135, 9.354], [2.65, 5.409, 5.529], [6.499, 6.269, 8.498], [5.514, 3.01, 10.202], [4.184, 0.282, 5.951], [2.167, 3.931, 6.07], [0.907, 5.282, 9.573], [8.343, 9.506, 7.968], [10.048, 2.59, 7.403], [10.14, 7.574, 9.619], [1.22, 5.17, 14.303], [9.527, 10.202, 8.865], [6.658, 8.685, 9.864], [0.786, 3.398, 5.367], [2.038, 0.634, 14.352], [1.897, 9.681, 11.854], [9.789, 9.128, 10.019], [7.231, 4.128, 11.83], [8.684, 4.118, 12.541], [2.064, 4.099, 7.704], [1.817, 1.887, 10.811], [2.914, 9.158, 10.701], [1.741, 9.798, 5.731], [10.418, 4.041, 10.052], [8.673, 8.107, 7.173], [3.147, 9.31, 7.929], [9.025, 5.451, 13.389], [5.718, 2.047, 12.686], [5.899, 7.285, 9.663], [3.262, 2.797, 5.665], [2.335, 5.307, 8.775], [6.105, 6.664, 11.161], [4.591, 4.356, 12.406], [5.782, 3.372, 11.778], [9.22, 9.22, 18.193], [0.245, 10.005, 6.265], [4.107, 2.99, 23.464], [5.796, 2.439, 15.724], [4.502, 9.908, 15.329], [1.666, 2.989, 23.524], [3.35, 2.969, 16.809], [2.815, 4.739, 23.098], [9.315, 8.238, 21.51], [9.063, 0.911, 13.852], [0.226, 6.488, 22.0], [9.356, 9.994, 23.46], [5.51, 6.689, 19.761], [3.649, 8.934, 18.568], [3.151, 1.851, 14.636], [5.571, 10.015, 19.946], [2.734, 10.306, 13.097], [9.355, 2.993, 23.462], [6.914, 2.991, 23.517], [2.814, 1.239, 23.097], [6.595, 1.241, 21.699], [6.728, 5.45, 15.456], [8.061, 4.74, 23.091], [1.122, 5.08, 18.745], [1.665, 9.987, 23.523], [0.228, 2.99, 21.994], [9.318, 1.247, 21.506], [2.745, 4.066, 13.395], [10.1, 2.498, 17.144], [5.828, 3.136, 19.878], [0.726, 9.69, 19.948], [0.611, 5.695, 16.957], [2.814, 8.238, 23.1], [7.613, 8.093, 16.019], [2.076, 8.068, 19.679], [5.476, 6.491, 21.99], [6.591, 4.741, 21.7], [8.062, 8.24, 23.092], [8.747, 2.737, 13.333], [5.992, 8.614, 14.746], [4.067, 1.241, 21.512], [4.914, 4.443, 17.342], [6.915, 6.491, 23.515], [4.108, 9.993, 23.469], [5.548, 8.424, 18.696], [4.066, 8.245, 21.513], [5.808, 1.209, 18.902], [8.064, 1.241, 23.089], [1.343, 1.24, 21.708], [0.23, 9.988, 21.993], [0.536, 6.62, 19.894], [8.341, 6.543, 14.996], [7.479, 5.014, 18.404], [5.477, 2.99, 21.991], [3.573, 4.31, 15.178], [2.69, 3.795, 18.615], [9.179, 1.126, 15.883], [1.341, 4.741, 21.712], [1.667, 6.488, 23.53], [4.11, 6.491, 23.466], [0.263, 0.868, 18.046], [6.915, 9.992, 23.518], [1.311, 8.748, 17.808], [4.234, 1.518, 17.849], [9.312, 4.747, 21.507], [4.063, 4.745, 21.51], [9.356, 6.49, 23.471], [10.399, 7.151, 14.812], [1.343, 8.235, 21.711], [3.053, 8.899, 16.56], [5.476, 9.992, 21.994], [7.995, 3.824, 19.698], [7.627, 2.313, 18.28], [6.592, 8.242, 21.701], [1.031, 8.426, 12.407], [2.476, 7.108, 15.741], [0.432, 6.546, 12.677], [2.807, 6.34, 18.928], [9.82, 6.808, 10.991], [6.38, 10.125, 17.698], [5.317, 1.099, 14.401], [7.011, 3.814, 16.696], [4.413, 4.912, 19.325], [7.557, 7.632, 13.537], [4.634, 5.942, 15.828], [1.361, 2.952, 16.514], [8.561, 10.18, 12.386], [4.761, 7.115, 14.066], [10.03, 3.664, 19.011], [7.265, 8.808, 11.844], [7.108, 10.543, 14.743], [2.371, 5.845, 12.219], [8.145, 10.041, 16.701], [5.721, 9.416, 12.834], [8.881, 3.904, 16.185], [4.361, 6.518, 12.154]]}, "run_times": ["melt and quench of 2 cells with the learned potential PET-MAD, 64 runs (166 atoms): 2,356 to 4,833 s each on 4 vCPUs (AMD EPYC, Intel Xeon).", "r²SCAN relaxation, 128 runs (166 atoms): 92 to 1,070 s each on 16 vCPUs (AMD EPYC, Intel Xeon).", "HSE06 single point, 4 runs (166 atoms): 469 to 972 s each on 16 vCPUs (AMD EPYC, Intel Xeon)."]}